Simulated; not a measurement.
{"compound": "Zr(C17H29)(C7H7)", "formula": "C24H36Zr", "g_per_mol": 415.8, "ligands_with_charges_guessed_from_their_bond_lengths": {"C17H29": "CC(C)(C)c1cc(C(C)(C)C)[c-](C(C)(C)C)c1, bound by 5 C", "C7H7": "C1=CC=C[CH-]C=C1, bound by 7 C"}, "crystal": "The start is a measured structure (at 100 K, Glöckner et al., 2012, doi:10.1039/c2dt12132h; COD 7019077). As it's used here, it's in P2_1/c and is made of molecules, with 4 C24H36Zr in a primitive cell.", "method": "Plane-wave PAW DFT in VASP 6.6.1, at 520 eV, without spin–orbit coupling. rev-vdW-DF2 relaxed the crystal, with its cell and in its starting symmetry unless a mode at Γ proved clearly unstable, and the free molecule. r²SCAN-D4, r²SCAN+rVV10 and, in all but the dearest crystals, PBE0-D4 are single points on those structures. The compound is taken to stay this crystal and to evaporate whole: melting, other crystal forms, the loss of a ligand and decomposition weren't calculated, so a value doesn't show that it can be sublimed. Each molecule is in a cube that keeps it over 9 Å from its images, with a dipole correction. The crystal's k-mesh is 2×2×1 for its energies, in a primitive cell of 10.0×10.1×21.0 Å, and repeats over at least 10.5 Å for its relaxation. PBE0's exact exchange is cut off at 7 Å in both phases. No larger or smaller molecule was tried in the vapour. Its vibrations weren't calculated, so it has no vapour pressure, and the crystal's stability is untested.", "known_errors": ["In a check against measurements, rev-vdW-DF2 met our marks for enthalpies and temperatures, but missed our mark for changes between like compounds. They're mostly halides, carbonyls, cyclopentadienyls and β-diketonates, with no amide or alkoxide. Some vibrations, single points and gases' shapes were redone after its first scores.", "On 69 measured crystals the enthalpy's mean error was 13% in rev-vdW-DF2, 13% in r²SCAN-D4, 19% in r²SCAN+rVV10 and 11% in PBE0-D4, with biases of +8%, +3%, +17% and +3%. Part of that is the measurements', as two of one compound differ by 13% on average, in the 39 that have several. In rev-vdW-DF2 the change between 92 like pairs was off by 14 kJ/mol (81% of its mean size), with the right sign in 40 of the 53 changes of 10 kJ/mol or more.", "On 29, the kelvins at which a measured pressure is reached were off by 8%, 12%, 8% and 12%, in that order of methods, and the pressures by a mean 1.0, 1.6, 1.0 and 1.7 powers of ten. For the 16 metal-organics, hypothetical packings included, log10 of the calculated pressure over the measured one averaged +1.2, +1.9, +0.1 and +2.4, and 9 M(acac)3's entropies of sublimation were 12 to 20% too high, which r²SCAN+rVV10's high enthalpies offset.", "Hypothetical packings were off by 24% in 25 enthalpies and 15% in 6 temperatures, in rev-vdW-DF2. The worst temperature, ZrBr4's, was off by -44%.", "A second DFT program, our DFT code, repeated 44 early crystals' static energies on the same structures. It differed by a mean 1.5% in r²SCAN+rVV10, but was always lower in rev-vdW-DF2: by 4 to 7% for compounds with carbon, and by up to 18% for halides.", "In small crystals, 680 eV (six tested) or finer grids (five) moved the static energies by 0.6% at most. Another 3 Å on the least vacuum and the mesh's least repeat (eleven) moved them by up to 0.3%, or 2% in SbI3. A larger cell for the vibrations moved six crystals' entropies by up to 1.6%, and their lowest optical modes by up to 7%, but in 39 whose first cell had forces of over 0.04 eV/Å it moved the entropy by up to 6%, and in 17 of those a low mode by 10 to 58%. ", "For a random 30 early molecules of over 35 atoms, a longer search of the gas's shapes, from another seed, gained at most 0.6 kJ/mol (0.3% of the static energy). "], "spin": {"net_unpaired_electrons": "0", "about": "The lowest that was found in r²SCAN, for the molecule in its starting shape. It's held in both phases, with the crystal's molecules parallel.", "others_in_kJ_per_mol_above_it": {"2": 177}}, "sublimation": [{"change": "Zr(C17H29)(C7H7), crystal → Zr(C17H29)(C7H7), gas", "static_energy_kJ_per_mol": {"rev-vdW-DF2": 133.1, "r²SCAN-D4": 113.7, "r²SCAN+rVV10": 138.8, "PBE0-D4": 104.7, "range": "34.1 kJ/mol, 28% of their mean size"}, "enthalpy_at_298_K_kJ_per_mol_guessed_as_2RT_less": {"rev-vdW-DF2": 128.1, "r²SCAN-D4": 108.7, "r²SCAN+rVV10": 133.8, "PBE0-D4": 99.7, "range": "34.1 kJ/mol, 29% of their mean size"}}], "parts_of_the_first_static_energy_kJ_per_mol": {"parting_the_rigid_molecules_in_rev-vdW-DF2": 137.8, "their_relaxing_in_the_gas_in_rev-vdW-DF2": -4.7, "the_D4_term_of_r²SCAN-D4": 81.3, "the_D4_term_of_PBE0-D4": 128.3}, "in_rev-vdW-DF2": {"mean_bonds_Å": {"measured": {"Zr–C": 2.417}, "relaxed_crystal": {"Zr–C": 2.426}, "gas": {"Zr–C": 2.422}}, "crystal": {"density_g_per_cm3": 1.33, "short_contacts_between_molecules_Å": {"H···H": 2.08, "C···C": 3.32, "C···H": 2.85}, "space_group": "P2_1/c", "hall_symbol": "-P 2ybc", "cell_Å_and_degrees": [9.952, 20.988, 12.889, 90.0, 129.512, 90.0], "fractional_sites": "Zr 0.5271 0.8361 0.7974; C 0.0271 0.8835 0.0220; C 0.0158 0.9181 0.8311; C 0.9500 0.8052 0.8438; C 0.5111 0.0419 0.8505; C 0.2918 0.0489 0.6041; C 0.2538 0.9724 0.7350; C 0.1063 0.9010 0.4353; C 0.2780 0.9518 0.3746; C 0.2819 0.8350 0.4036; C 0.9307 0.8745 0.8713; C 0.3854 0.0014 0.7227; C 0.2783 0.8995 0.4589; C 0.2911 0.8050 0.7877; C 0.2896 0.7659 0.6960; C 0.4338 0.8197 0.9248; C 0.4307 0.7313 0.7198; C 0.6116 0.7994 0.0052; C 0.6078 0.7276 0.8408; C 0.6889 0.7580 0.9676; C 0.6705 0.9396 0.8235; C 0.5996 0.8740 0.6551; C 0.7403 0.8935 0.7884; C 0.4888 0.9502 0.7133; C 0.4431 0.9076 0.6061; H 0.0292 0.9341 0.0462; H 0.1633 0.8673 0.0825; H 0.9648 0.8559 0.0541; H 0.9511 0.9130 0.7234; H 0.1544 0.9058 0.8901; H 0.0075 0.9686 0.8501; H 0.8982 0.7716 0.8763; H 0.0885 0.7940 0.8982; H 0.8799 0.7971 0.7359; H 0.6098 0.0658 0.8506; H 0.5780 0.0133 0.9431; H 0.4349 0.0789 0.8536; H 0.1887 0.0267 0.5070; H 0.3842 0.0722 0.5962; H 0.2307 0.0866 0.6213; H 0.1548 0.9426 0.6485; H 0.1863 0.0106 0.7447; H 0.3229 0.9426 0.8260; H 0.0807 0.9469 0.4604; H 0.1039 0.8635 0.4941; H 0.9974 0.8920 0.3277; H 0.1632 0.9460 0.2678; H 0.3949 0.9478 0.3830; H 0.2762 0.0003 0.4058; H 0.2963 0.7949 0.4649; H 0.3875 0.8321 0.3979; H 0.1589 0.8285 0.3004; H 0.1697 0.8302 0.7445; H 0.1673 0.7649 0.5927; H 0.4068 0.8550 0.9718; H 0.4037 0.7089 0.6317; H 0.7015 0.8208 0.1053; H 0.6957 0.7020 0.8318; H 0.8303 0.7523 0.0425; H 0.7451 0.9642 0.9198; H 0.6082 0.8385 0.5980"}, "gas": {"Zr(C17H29)(C7H7)": {"search": "The learned potential OrbMol-v2 relaxed 32 shaken starts, with any groups turned, and no other isomer tried. DFT relaxed the shape that it has in the crystal's start, and the potential's lowest. They ended within 0.3 kJ/mol. One ring was then turned halfway to its next atom and it was relaxed again, which gained under 0.3 kJ/mol, if anything.", "ligand_atoms_at_bonding_distance": "Zr has 12 C", "dipole_D": 2.65, "structure_Å": "Zr -0.669 0.470 0.560; C -2.633 -2.644 -1.153; C -1.231 -2.644 -3.229; C -2.691 -0.677 -2.705; C 1.888 -2.900 1.554; C 3.700 -1.782 0.309; C 2.530 -0.624 2.235; C 3.171 1.753 -0.130; C 3.308 0.619 -2.376; C 1.652 2.426 -1.945; C -1.794 -1.763 -2.091; C 2.344 -1.533 1.003; C 2.354 1.204 -1.310; C -0.486 2.595 1.574; C -1.487 2.680 0.556; C -0.347 1.613 2.606; C -2.591 1.802 0.320; C -1.162 0.469 2.870; C -2.965 0.620 1.035; C -2.324 0.019 2.166; C 0.119 -1.746 -0.292; C 0.136 -0.010 -1.747; C -0.605 -1.157 -1.363; C 1.315 -1.002 -0.017; C 1.321 0.122 -0.945; H -2.045 -3.485 -0.755; H -3.490 -3.068 -1.700; H -3.020 -2.062 -0.302; H -0.635 -2.040 -3.932; H -2.051 -3.121 -3.790; H -0.581 -3.435 -2.824; H -3.115 -0.027 -1.925; H -3.522 -1.142 -3.260; H -2.134 -0.043 -3.413; H 1.786 -3.651 0.756; H 0.930 -2.825 2.093; H 2.642 -3.267 2.268; H 4.186 -0.855 -0.018; H 3.569 -2.427 -0.574; H 4.387 -2.289 1.006; H 2.799 0.405 1.977; H 3.324 -1.032 2.883; H 1.599 -0.592 2.822; H 3.818 0.999 0.331; H 2.509 2.170 0.646; H 3.824 2.566 -0.489; H 4.035 1.384 -2.697; H 2.738 0.293 -3.261; H 3.867 -0.247 -1.998; H 0.892 2.847 -1.268; H 1.168 2.182 -2.902; H 2.401 3.206 -2.151; H 0.316 3.333 1.513; H -1.346 3.469 -0.185; H 0.553 1.703 3.218; H -3.174 2.014 -0.579; H -0.804 -0.196 3.659; H -3.802 0.060 0.613; H -2.732 -0.940 2.488; H -0.186 -2.645 0.235; H -0.149 0.671 -2.545"}}}, "run_times": ["r²SCAN single point on a molecule, to choose its spin, in VASP, 2 runs (61 atoms): 127 to 134 s each on 16 vCPUs (AMD EPYC).", "rev-vdW-DF2 relaxation of a crystal and its cell in VASP (244 atoms): 3,982 s on 32 vCPUs (AMD EPYC).", "single points on a crystal, up to r²SCAN+rVV10, in VASP (244 atoms): 1,014 s on 32 vCPUs (Intel Xeon).", "single points on a crystal, up to PBE0, in VASP (244 atoms): 9,082 s on 32 vCPUs (AMD EPYC).", "rev-vdW-DF2 single point on a molecule in its crystal's shape, in VASP (61 atoms): 172 s on 16 vCPUs (AMD EPYC).", "a search of a molecule's shapes, with the learned potential OrbMol-v2 (61 atoms): 332 s on 8 vCPUs (AMD EPYC).", "rev-vdW-DF2 relaxation of a molecule in VASP, 3 runs (61 atoms): 988 to 2,515 s each on 16 vCPUs (Intel Xeon).", "single points on a molecule, up to r²SCAN+rVV10, in VASP (61 atoms): 328 s on 16 vCPUs (AMD EPYC).", "single points on a molecule, up to PBE0, in VASP (61 atoms): 363 s on 16 vCPUs (AMD EPYC)."]}